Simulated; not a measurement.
{"formula": "AgZn2AlS4", "space_group": "I-42m", "property": "point defect", "of": {"defect": "Mg on Al's site"}, "method": {"name": "HSE06 supercell at one k-point, with the atoms held where r²SCAN left them after a search in PBEsol, and corrected for its size", "program": "VASP 6.6.1, with our DFT code for the band gap and the permittivities, and pydefect 0.10.1 for the correction", "known_error": "Only two deep acceptors' levels were checked, which were 0.06 and 0.13 eV deeper than measured; it binds localised holes less deeply than our study in r²SCAN, by up to 2 eV in the widest gaps."}, "notes": ["Charges from +1 to −1 were calculated, in a supercell of 48 atoms whose images lie 10.2 Å apart. There, at one mean-value k-point, away from Γ, VASP relaxed eight defect structures with PBEsol, and then, with r²SCAN, the best at each charge that the defect held. A relaxation stops, often at its first step in the second functional, once it is predicted to gain under 4 meV more in the first or 8 meV in the second, and that gain is counted. One that runs out of steps may have up to 50 meV left. The size correction (after Kumagai and Oba) uses a static permittivity of 8.1 to 8.3 by axis.", "This Mg has no valence electron left to give once the defect's charge is −1, so at +1 the further holes are on the host's atoms, some of which may have formed a new bond. Only the nearest neighbours are listed, so longer bonds may be left out.", "The remaining notes are on the crystal's structure and ground state.", "r²SCAN puts Cu's and Ag's filled d levels too high, so such a compound's gap is typically 0.6 to 1.1 eV too narrow, and can close."], "caution": "Some of these results are doubtful; see the notes after them.", "values": {"host_band_gap_eV": 3.09, "stable_charges": [1, -1], "further_charges_may_be_stable": true, "transition_levels": [{"charges": "+1/-1", "above_valence_band_eV": 0.4, "below_conduction_band_eV": 2.69}]}, "structure": {"cell": {"a": 5.538, "c": 10.63}, "sites": [["Ag", "2a", 0, 0, 0], ["Zn", "4d", 0, 0.5, 0.25], ["Al", "2b", 0, 0, 0.5], ["S", "8i", 0.2292, 0.2292, 0.3711]], "relaxed_in": "r²SCAN", "starting_structure": "a calculated one from the Alexandria database"}, "ground_state": {"method": "r²SCAN", "program": "our DFT code", "energy_above_hull_meV_per_atom": 13, "magnetic_order": "none"}, "notes_on_the_results": {"notes": ["VASP then ran HSE06 on four of the defect's structures and on the perfect cell, with the atoms held. Those are the states that were stable in r²SCAN or might become so, and the hybrid hasn't tested any other charge. The valence-band top is the perfect cell's highest level, moved by r²SCAN's step from its k-point to the true top, and the gap of 3.1 eV is HSE06's by our DFT code.", "As the Fermi level rises through the gap, the defect's charge goes from +1 to −1. (+1/−1) lies 0.40 eV above the valence-band top and 2.69 eV below the conduction-band bottom. It takes more than one electron at once, but there the charge 0 lies 0.10 eV higher, so near that a negative U isn't shown.", "Counting from the valence-band top, the study from r²SCAN's energies, in the same gap, has (+1/0) unsettled at 0.13 eV; (0/−1) at 0.45 eV. That study's energy at a charge of 0 isn't plain r²SCAN's, whose self-interaction tends to spread a carrier. The trapped hole's energy is taken from its orbital, as calculated in the same structure without that carrier.", "At a charge of −1, it has 4 S at 2.39 Å, where Al had 4 S at 2.26 Å. At a charge of +1, it has 4 S at 2.30 to 2.47 Å, where Al had 4 S at 2.26 Å, and lies 0.5 Å off the site, and 2 S atoms have moved 0.8 Å off their sites.", "With self-interaction taken out, the study in r²SCAN traps a hole 0.45 eV from the valence-band top, at a charge of 0. Methods can differ by half an eV or more on such a carrier, even on one structure.", "These further numbers aren't settled. Another state at a charge of 0 isn't counted, since a carrier has a wide orbital, which in so small a cell gains too much by exchange with itself. If it is counted, then by HSE06's own states, at +1, 0 and −1, (+1/0) lies 0.38 eV above the valence-band top, and (0/−1) lies 0.42 eV above the valence-band top. The energy of so spread a hole depends on the cell. At its one k-point, the perfect crystal's highest filled level lies 0.11 eV below the valence-band top, and the hole gains up to 0.13 eV by exchange with itself.", "HSE06 often makes so wide a gap too narrow, by a few tenths of an eV or, in the widest, by over 2 eV, so levels may lie further from one edge or both than is given, and one just inside the true gap may be missed."]}, "run_times": {"this_property": ["Our DFT code, r²SCAN single point (8 atoms, 75 k-points): 6 s on 4 vCPUs (AMD EPYC).", "Our DFT code, HSE06 single point with band energies (8 atoms, 75 k-points, bands at 3 k-points): 30 s on 16 vCPUs (AMD EPYC).", "Our DFT code, r²SCAN single point with band energies (8 atoms, 147 k-points, bands at 4 k-points): 8 s on 4 vCPUs (AMD EPYC).", "Our DFT code, r²SCAN DFPT Γ-point phonons, permittivity and Born charges with their ground state (8 atoms, 5×5×5 k-mesh, further k-points of its own for the field's response): 22 s on 16 vCPUs (AMD EPYC).", "pydefect, finite-size charge corrections, 12 runs: 2 to 4 s each on 4 vCPUs (AMD EPYC), summing to 36 s.", "Its runs, timed or not, include those on the perfect crystal, and the semilocal search for the defect's structures."]}}